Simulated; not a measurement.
{"formula": "MnPdBr6", "space_group": "C2/m", "property": "magnetocrystalline anisotropy and orbital moments", "method": {"name": "r²SCAN with spin–orbit coupling, in the projected form, by second variation", "program": "dft", "known_error": "On insulators with first-row d³ or high-spin d⁵ ions in our tests, it missed the measured anisotropy by up to 0.35 meV per magnetic atom. On eight of those in the DFT code, second variation missed by up to 0.13 meV, which was half of that crystal's measured value, and gave the wrong sign for one with a tiny anisotropy. r²SCAN has no unique form for spins that can tilt. On 60 random magnets with small cells, in the DFT code but with older PAW data and coarser k-meshes, the spin–orbit part in its multicollinear form, which we trust less, differed from the projected form's by a median of 21%, and had the other sign for 6. In the projected form, second variation came within 10% of self-consistent runs for 56 of the 58 of those that had both."}, "notes": ["These values belong to the calculated collinear order, which may well not be the real one, and another order would have others.", "The anisotropy is for 0 K, and includes the dipolar energy. We haven't tested the orbital moments against measurements.", "An element's sites are numbered as they come in the structure.", "The remaining notes are on the crystal's structure and ground state.", "In our tests on five chlorides and bromides, the gap in r²SCAN with a U was up to 1.5 eV too narrow.", "r²SCAN+U+rVV10 can choose the wrong magnetic order, or give one to a crystal that really has none."], "caution": "Some of these results are doubtful; see the notes after them.", "structure": {"cell": {"a": 6.404, "b": 11.003, "c": 6.393, "beta": 108.81}, "sites": [["Mn", "2a", 0, 0, 0], ["Pd", "2d", 0, 0.5, 0.5], ["Br", "4i", 0.2561, 0, 0.7386], ["Br", "8j", 0.2341, 0.3406, 0.741]], "relaxed_in": "r²SCAN+U+rVV10 (U = 1.7 eV on Mn)", "starting_structure": "a calculated one from the Alexandria database"}, "values": {"anisotropy_constant_MJ_per_m3": 0.19, "anisotropy_energy_meV_per_magnetic_atom": 0.25, "easy_axis": "[0.47 0 1]", "hard_axis": "[1 0 −0.17]", "direction_is_clear_of_the_known_error": false, "orbital_moments_μB": {"spins along [0.47 0 1]": {"Mn": 0.019, "Br1": 0.015, "Br2": -0.003}, "spins along b": {"Mn": 0.02, "Br1": 0.022, "Br2": -0.002}}}, "ground_state": {"method": "r²SCAN+U+rVV10", "program": "dft", "energy_above_hull_meV_per_atom": 71, "magnetic_order": "antiferromagnetic"}, "notes_on_the_results": {"notes": ["In the calculated order, spins are parallel out to 6.37 Å, and opposed in half of the Mn–Mn pairs at 6.40 Å and in all at 7.45 Å. The real crystal's pattern can be another.", "Spin–orbit coupling is added to the collinear state by second variation. In r²SCAN the spin moments within atomic spheres are Mn ±4.33, Br1 ±0.05 μB. This calculation leaves out the U, so its moments and gap differ from the ground state's. Without spin–orbit coupling, and on a rough k-mesh, the gap is about 0.3 eV.", "The easiest direction comes out as [0.47 0 1]. Spins along b cost 0.252 meV per magnetic atom more, and along [1 0 −0.17], the hardest, 0.688. The barrier between the first two is K = 0.189 MJ/m³, to within about 0.059 from the k-points and their smearing. In our tests on insulators semilocal functionals have missed by as much as this K, so which direction is easiest is in some doubt.", "In meV per magnetic atom, the energy along b less that along [0.47 0 1] is made of +0.287 from spin–orbit coupling in second variation and −0.035 from the dipolar fields between the atoms (without a sample's shape). Half the change in each element's spin–orbit energy is Mn −0.022, Pd −0.073, Br +0.346. That splits what two elements cause together equally between them, and would add up to the first part if second order were exact.", "Orbital moments are means over a site's atoms, projected on orthogonalised (Löwdin) atomic orbitals, in second variation, and positive where parallel to the atom's spin.", "The dipolar part is summed over the spin density of the run without spin–orbit coupling. It leaves out each atom's field on itself, taking an atom to be all the points that lie nearest to it. With touching spheres as the atoms, it would be −0.037 meV per magnetic atom, in place of −0.035.", "In its projected form, r²SCAN sees the spin density only along the direction that is being tested, so a tilt of the spins away from that direction has no exchange field.", "The finest k-mesh has 360 points, with a smearing of 0.05 eV. The directions are compared by their free energies at that smearing. The PAW data and the cutoff, of 528 eV, are the defaults of the DFT code.", "The remaining notes are on the crystal's structure and ground state.", "The crystal's relaxation moved far from the starting structure.", "Started from a learned potential's guess instead, DFT relaxes the crystal into another form, with space group P-31m and 28.59 Å³ per atom, which is 39 meV per atom lower, and which the energy above the hull doesn't count."]}, "run_times": {"this_property": ["r²SCAN single point (16 atoms, 45 k-points, spin-polarised): 49 s on 4 vCPUs (Intel Xeon).", "NumPy and SciPy, dipolar sum over the spin density: 26 s on 4 vCPUs (Intel Xeon).", "r²SCAN single point with force-theorem magnetic anisotropy, continued from the converged state (16 atoms, 45 k-points, 360-point k-mesh for the non-self-consistent bands, spin-polarised): 6.8 min on 4 vCPUs (Intel Xeon).", "Together these used 32 vCPU-minutes."]}}